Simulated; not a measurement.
{"formula": "WO2Cl2", "space_group": "Pmc2_1", "property": "point defect", "of": {"defect": "interstitial H"}, "method": {"name": "r²SCAN+rVV10 supercell at one k-point, searched from several starting structures in PBEsol, corrected for its size, and set against HSE06's band edges", "program": "VASP 6.6.1, with our DFT code for the band edges and the permittivity, and pydefect 0.10.1 for the correction"}, "notes": ["Charges from +1 to −1 were calculated, in a supercell of 50 atoms whose images lie 10.9 Å apart. There, at one mean-value k-point, away from Γ, VASP relaxed twelve defect structures with PBEsol, and then, with r²SCAN+rVV10, the best at each charge that the defect held. A relaxation stops, often at its first step in the second functional, once it is predicted to gain under 4 meV more in the first or 8 meV in the second, and that gain is counted. One that runs out of steps may have up to 50 meV left. The size correction (after Kumagai and Oba) uses a static permittivity of 3.9 to 8.9 by axis.", "Only its likeliest places were calculated, so a lower one may have been missed. Only the nearest neighbours are listed, so longer bonds may be left out. In such a compound of W, HSE06's gap may be too wide as well as too narrow, and the levels' depths err with it. The edges' error also passes into the formation energies of charged states, and of those with a shallow or localised carrier.", "The remaining notes are on the crystal's structure and ground state.", "The gap in r²SCAN+rVV10 is typically 20 to 30% too narrow, by our tests."], "caution": "The crystal's structure or ground state is in some doubt; see the notes after the results.", "values": {"host_band_gap_eV": 3.2, "stable_charges": [1, 0], "further_charges_may_be_stable": true, "transition_levels": [{"charges": "+1/0", "above_valence_band_eV": 2.21, "below_conduction_band_eV": 0.99, "kind": "electron localised at the defect"}], "formation_energy_with_fermi_level_at_valence_band_top_eV": {"+1": -1.74, "0": 0.47}, "formation_energy_with_fermi_level_in_mid_gap_eV": -0.14, "growth_for_these_energies": {"favours_the_defect": "most", "chemical_potentials_from_elements_at_0_K_eV": {"H": -0.71}, "in_equilibrium_with": ["H₂ gas at 1000 K and 1 bar"]}, "unpaired_electrons": {"+1": 0, "0": 1}, "capture_of_a_carrier": {"charge_before": 0, "captures": "hole", "zero_phonon_line_eV": 2.21, "relaxation_energy_eV": 0.37, "mean_phonon_energy_meV": 80, "huang_rhys_factor": 4.6, "classical_barrier_to_nonradiative_capture_eV": 2.31, "emission_peak_if_radiative_eV": 1.84, "emission_width_at_300_K_eV": 0.42}}, "structure": {"cell": {"a": 7.978, "b": 3.865, "c": 7.623}, "sites": [["W", "2a", 0, 0.0554, 0], ["O", "2a", 0, 0.0071, 0.2308], ["O", "2a", 0, 0.4925, 0.483], ["Cl", "4c", 0.2838, 0.0165, 0.4664]], "relaxed_in": "r²SCAN+rVV10", "starting_structure": "a calculated one from the Materials Project"}, "ground_state": {"method": "r²SCAN+rVV10", "program": "our DFT code", "energy_above_hull_meV_per_atom": 17, "magnetic_order": "none"}, "notes_on_the_results": {"notes": ["Aligned by the mean electrostatic potential, HSE06's valence-band top lies 0.54 eV below r²SCAN+rVV10's, and its conduction-band bottom 0.24 eV above r²SCAN+rVV10's, whose gap is 2.41 eV with the supercell's settings. These values leave out spin–orbit coupling, which narrows the ground state's gap by 0.07 eV. Unless it is said below, a deep level stays put while those edges move, so its depth changes by that edge's shift.", "At the level (+1/0) the electron is localised on and around one W (one with 2 Cl and 4 O neighbours). Its energy is taken from the orbital that it fills, in the distorted cell with that orbital empty, since r²SCAN would spread it out, and moves with the conduction-band bottom from r²SCAN to HSE06. It isn't known whether the defect can turn negative, since no starting structure put a second electron into the first one's distortion.", "At a charge of +1, it has 1 O at 0.99 Å. At a charge of 0 the defect has the localised electron. 38% of its orbital is on one W, with 26% on another W and 13% in all on two Cl nearby. The first W's 4 bonds to O, of 1.74 to 2.12 Å, lengthen by between 0.00 and 0.04 Å, and its 2 bonds to Cl, of 2.29 Å, lengthen by 0.02 Å. Farther out, four Cl at 4.38 to 7.06 Å move most, by 0.10 Å.", "At a charge of 0 the defect can capture a hole from the valence-band top, which frees 2.21 eV. The atoms then move, by 1.9 amu^½ Å in mass-weighted distance, and give 0.37 eV to phonons, so the emission peaks at 1.84 eV. Of that relaxation, 0.23 eV is the correction for the cell's size, mostly for the ions' polarisation beyond it. The motion and its forces are only those within the cell. By the forces that set off that motion, the phonons' mean energy is 80 meV, and so the Huang–Rhys factor is 4.6. That makes the band 0.40 eV wide at half its height in the cold, and 0.42 eV at 300 K. The two states' parabolas cross 2.3 eV up, which is the classical barrier to capture without light. Any error in HSE06's gap passes into these energies. Stiff modes rule the phonons' mean energy, so the Huang–Rhys factor is a lower bound. The hole is taken from its band's edge, though by this method it first traps itself in this crystal, by 0.69 eV, which would lower the zero-phonon line by as much. In our tests in GaN, this method's emission peaks were 0.15 to 0.9 eV too low.", "In r²SCAN+rVV10 the lowest state at a charge of −1 came from the proton's own structure. From +1 to that state the H stays bonded to O, and the highest filled orbital then has its largest share, 18%, on one W.", "H₂ is taken as no richer than at 1000 K and 1 bar, and all else is at 0 K. Steam and hydrogen's other gaseous compounds are counted only as solids at 0 K, so in a crystal that hydrogen reduces easily the true formation energy is higher. With the Fermi level less than 1.74 eV above the valence-band top its energy is below zero, so it would form until it had pushed the Fermi level back.", "The remaining notes are on the crystal's structure and ground state.", "The crystal lies 17 meV per atom above another structure of this formula, one from our own calculations in space group Cc."], "on_the_method": {"known_error": "This sort of defect wasn't checked systematically, but donors' levels deeper than 0.1 eV were 0.4 eV from measured ones on average, and anion vacancies' 0.6 eV; formation energies were 0.5 eV off for Schottky and Frenkel pairs, nearly all in halides, and a like calculation of neutral oxygen vacancies was 0.8 eV off."}}, "run_times": {"this_property": ["Our DFT code, r²SCAN single point, 2 runs (10 atoms): 11 s (40 k-points) and 18 s (160 k-points) on 4 vCPUs (AMD EPYC).", "Our DFT code, r²SCAN single point with band energies, 2 runs (10 atoms, 40 k-points): 12 s (bands at 20 k-points) and 24 s (bands at 69 k-points) on 4 vCPUs (AMD EPYC).", "Our DFT code, HSE06 single point with band energies (10 atoms, 54 k-points, bands at 4 k-points): 63 s on 16 vCPUs (AMD EPYC).", "Our DFT code, r²SCAN single point with band energies (10 atoms, 108 k-points, bands at 4 k-points): 10 s on 4 vCPUs (AMD EPYC).", "Our DFT code, r²SCAN DFPT Γ-point phonons, permittivity and Born charges with their ground state (10 atoms, 72 k-points, further k-points of its own for the field's response): 33 s on 16 vCPUs (AMD EPYC).", "pydefect, finite-size charge corrections, 17 runs: 2 to 3 s each on 4 vCPUs (AMD EPYC), summing to 43 s.", "Its runs, timed or not, include those on the perfect crystal, and any on an element, but not those behind its hull of competing phases."]}}